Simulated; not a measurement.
{"formula": "RbClO4", "space_group": "Pnma", "property": "refractive index and optical absorption", "method": {"name": "r²SCAN by independent particles, moved to HSE06's gap, without excitons, local fields, phonons or spin–orbit coupling", "program": "dft", "known_error": "In our tests on 54 crystals with direct gaps over 1.2 eV, it missed the refractive index measured below the gap by 3% on average, while Abbe numbers were about a quarter too high, and absorption near the edge was often only half the measured."}, "notes": ["The onsets share the error of HSE06's gap. In our tests on 19 crystals other than halides to which it gave over 6 eV, HSE06 missed the measured gap, mostly an edge of absorption, by 0.65 eV on average, and was usually too narrow.", "The remaining notes are on the crystal's structure and ground state.", "The gap in r²SCAN is typically 20 to 30% too narrow, by our tests."], "values": {"refractive_index_at_long_wavelengths": 1.54, "electronic_permittivity": 2.38, "refractive_index_at_589_nm": 1.55, "refractive_index_at_589_nm_by_polarisation": {"along a": 1.56, "along b": 1.55, "along c": 1.55}, "birefringence_at_long_wavelengths": 0.008, "birefringence_at_589_nm": 0.008, "abbe_number": 80, "onset_of_direct_absorption_at_1_per_μm_eV": 8.87, "onset_above_band_gap_eV": 1.01, "onset_of_direct_absorption_at_10_per_μm_eV": 9.21, "direct_absorption_at_589_nm_per_μm": 0, "efficiency_of_an_ideal_solar_cell_0.5_μm_thick_by_direct_absorption_percent": 0.0}, "measured": ["Measured: refractive index 1.4701 (at 589 nm)."], "structure": {"cell": {"a": 9.263, "b": 5.772, "c": 7.482}, "sites": [["Rb", "4c", 0.182, 0.25, 0.1608], ["Cl", "4c", 0.0685, 0.25, 0.6901], ["O", "4c", 0.1859, 0.25, 0.5623], ["O", "4c", 0.4312, 0.25, 0.9005], ["O", "8d", 0.0799, 0.0455, 0.8028]], "relaxed_in": "r²SCAN", "starting_structure": "a measured one from the Crystallography Open Database"}, "ground_state": {"method": "r²SCAN", "program": "dft", "energy_above_hull_meV_per_atom": 19, "magnetic_order": "none"}, "notes_on_the_results": {"notes": ["Every transition is moved up by 1.21 eV, which makes the least direct gap 7.88 eV, as in HSE06. The band gap in HSE06 is 7.86 eV, and without phonons nothing is absorbed between the two.", "The transition across r²SCAN's least direct gap, at Γ, is forbidden or nearly so: its Kane energy 2|p|²/m is under 0.01 eV. The first transition at that point whose mean Kane energy is 1 eV or more lies 1.49 eV higher.", "Direct absorption that is under 1 per μm, but can still matter in a thick piece, begins at the least direct gap of 7.88 eV.", "The polarisations' onsets lie close together: their spread, from where one reaches 1 per μm to where all do, is 0.08 eV.", "Up to 15 eV, the mean ε₂, smoothed, has peaks of 3.9 at 10.2 eV and 3.8 at 12.5 eV."]}, "run_times": {"this_property": ["HSE06 single point with band energies (24 atoms, 18 k-points, bands at 7 k-points): 28 s on 16 vCPUs (AMD EPYC).", "r²SCAN single point with independent-particle optics, 2 runs (24 atoms, 54 k-points): 25 s (1 k-point for the optics, 60 empty bands) and 9.4 min (93 empty bands) on 4 vCPUs (AMD EPYC).", "Together these used 47 vCPU-minutes."]}}